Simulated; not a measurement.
{"formula": "Li3Hg2SbO6", "space_group": "C2/m", "property": "relaxed structure and formation energy", "method": {"name": "r²SCAN", "program": "dft", "known_error": "On oxides and halides in our tests, it missed measured formation enthalpies by 0.07 eV per atom and volumes by 1% on average. Its competing phases and elements may have used any of our builds. Put on one zero, their energies agreed within 0.13 meV per atom in nine of ten, but about one magnetic run in fifty ended in another state."}, "notes": ["A learned potential took the relaxation's first steps, and DFT finished it. No distortion of lower symmetry was looked for, except any that an order of spins or orbitals brings, so the crystal may be unstable against one.", "The values with spin–orbit coupling rest on a further run, with no atom moved. All the others leave it out.", "The hull is built from a list of measured and predicted phases of these elements, in the same method. Most of those were relaxed by a learned potential and then loosely by DFT, which in a few left the potential's cell as it was.", "A label such as Li1 counts that element's sites, in the structure's order.", "Our list of phases has no other structure of this formula, so none was compared."], "values": {"formation_energy_eV_per_atom": -1.374, "energy_above_hull_meV_per_atom": 109, "cohesive_energy_eV_per_atom": 3.48, "band_gap_eV": 1.04, "gap_is_direct": false, "least_direct_gap_eV": 1.34, "density_g_per_cm3": 7.54, "volume_Å3_per_atom": 11.74, "magnetic_order": "none", "formation_energy_with_spin_orbit_eV_per_atom": -1.365, "band_gap_with_spin_orbit_eV": 1.0, "least_direct_gap_with_spin_orbit_eV": 1.3, "dimensions_of_bonding": 3, "is_polar": false, "nearest_neighbours_Å": {"Sb–O": 2.0, "Li–O": 2.04, "Hg–O": 2.38}, "neighbours": {"Li1": "6 O (4 at 2.18 and 2 at 2.50 Å) [LiO₆ octahedron, uneven bonds, angles 79 to 101°]", "Li2": "4 O (2 at 2.04 and 2 at 2.08 Å) [LiO₄, with angles of 85, 97 and 178°]", "Hg": "6 O (4 at 2.38 and 2 at 2.46 Å) [HgO₆ octahedron, angles 74 to 101°]", "Sb": "6 O (4 at 2.00 and 2 at 2.01 Å) [SbO₆ octahedron]", "O1": "1 Sb at 2.01 Å, 3 Li (2 at 2.04 and 1 at 2.50 Å) and 2 Hg at 2.38 Å", "O2": "1 Sb at 2.00 Å, 2 Li at 2.08 and 2.18 Å and 2 Hg at 2.38 and 2.46 Å"}, "shortest_distances_of_other_pairs_Å": {"Li–Li": 2.69, "Li–Sb": 2.97, "Li–Hg": 3.13, "Hg–Hg": 3.22, "Hg–Sb": 3.29}, "lowest_mixture_of_other_formulas": [{"formula": "Li3SbO4", "space_group": "P2/c", "share_of_atoms": 0.667, "formation_energy_eV_per_atom": -2.022, "structure_is_from": "the Materials Project"}, {"formula": "HgO", "space_group": "Pnma", "share_of_atoms": 0.333, "formation_energy_eV_per_atom": -0.403, "structure_is_from": "the Materials Project"}], "energy_above_that_mixture_meV_per_atom": 109}, "structure": {"cell": {"a": 5.652, "b": 10.072, "c": 5.302, "beta": 110.99}, "sites": [["Li", "2a", 0, 0, 0], ["Li", "4g", 0, 0.3662, 0], ["Hg", "4h", 0, 0.1736, 0.5], ["Sb", "2d", 0, 0.5, 0.5], ["O", "4i", 0.2803, 0, 0.7263], ["O", "8j", 0.2133, 0.3619, 0.7512]], "relaxed_in": "r²SCAN", "before_relaxation": {"source": "a guess, made by putting other elements into a structure that a learned potential had relaxed, and scaling its cell", "space_group": "C2/m", "cell": {"a": 5.635, "b": 10.109, "c": 5.395, "beta": 108.79}, "sites": [["Li", "2a", 0, 0, 0], ["Li", "4g", 0, 0.3657, 0], ["Hg", "4h", 0, 0.1709, 0.5], ["Sb", "2d", 0, 0.5, 0.5], ["O", "4i", 0.2753, 0, 0.7342], ["O", "8j", 0.2168, 0.3577, 0.7411]]}}, "notes_on_the_results": {"notes": ["Through its 6 O, Li1 shares edges with 4 Li, 4 Hg and 2 Sb, and corners with 4 Hg and 2 Sb. Through its 4 O, Li2 shares edges with 3 Li and 2 Sb, and corners with 8 Hg. Through its 6 O, Hg shares edges with 2 Li, 3 Hg and 3 Sb, and corners with 10 Li. Through its 6 O, Sb shares edges with 6 Li and 6 Hg, and corners with 2 Li.", "The formation energy is relative to bcc Li, solid Hg, rhombohedral Sb and O₂ molecules.", "No moments survive from a start with parallel spins.", "The band gap is indirect, from a point near k = (0.32, 0, −0.61) to Γ. The least direct gap lies at Γ. Here k is in the reciprocal axes of the conventional cell.", "At its size, the gap in r²SCAN is typically 20 to 40% too narrow, by our tests, and can be under half the real one."]}, "run_times": {"relaxation_and_ground_state": ["The learned potential PET-MAD, first guess at the structure, which DFT may not use (12 atoms): 21 s on 4 vCPUs (Intel Xeon).", "r²SCAN single point, 3 runs (12 atoms): from 8 s (40 k-points) to 18 s (288 k-points) on 4 vCPUs (Intel Xeon), summing to 40 s.", "r²SCAN relaxation (12 atoms, 80 k-points, 9 steps): 40 s on 4 vCPUs (Intel Xeon).", "r²SCAN single point with band energies (12 atoms, 80 k-points, bands at 125 k-points): 4 s on 16 vCPUs (AMD EPYC).", "r²SCAN single point with band energies, 2 runs (12 atoms, 80 k-points): 12 s (bands at 15 k-points) and 15 s (bands at 16 k-points) on 4 vCPUs (Intel Xeon).", "r²SCAN+SOC single point with band energies (12 atoms, 40 k-points, bands at 12 k-points): 10 s on 16 vCPUs (Intel Xeon).", "Together these used 12 vCPU-minutes."]}}